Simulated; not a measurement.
{"formula": "C28H16N4O2S2", "space_group": "P-1", "property": "effective masses", "method": {"name": "r²SCAN+rVV10 without spin–orbit coupling or phonons, as the bare bands' conductivity masses, averaged over each edge's carriers at 300 K", "program": "The DFT code and BoltzTraP2 26.3.1"}, "notes": ["A carrier's mass is the harmonic mean over directions.", "The distance to the next band is the least at one k-point, among the states within 0.1 eV of the edge.", "Values are capped at 50 mₑ. A heavier mass is only rough, and the interpolation's noise can make it far too light.", "Coordinates of k are in the reciprocal axes of the conventional cell."], "caution": "Some of these results are doubtful; see the notes after them.", "structure": {"cell": {"a": 7.054, "b": 8.5, "c": 9.169, "alpha": 89.71, "beta": 88.38, "gamma": 83.01}, "sites": [["C", "2i", 0.0033, 0.1069, 0.3832], ["C", "2i", 0.084, 0.8428, 0.4796], ["C", "2i", 0.0839, 0.9551, 0.3634], ["C", "2i", 0.1162, 0.304, 0.0143], ["C", "2i", 0.1688, 0.5776, 0.577], ["C", "2i", 0.1707, 0.6869, 0.4611], ["C", "2i", 0.2586, 0.632, 0.3276], ["C", "2i", 0.2586, 0.055, 0.9253], ["C", "2i", 0.305, 0.1236, 0.793], ["C", "2i", 0.3082, 0.8918, 0.9505], ["C", "2i", 0.4017, 0.0266, 0.6856], ["C", "2i", 0.4066, 0.7955, 0.8458], ["C", "2i", 0.4546, 0.8634, 0.7129], ["C", "2i", 0.4551, 0.0641, 0.5393], ["H", "2i", 0.0027, 0.1901, 0.2936], ["H", "2i", 0.017, 0.3263, 0.9248], ["H", "2i", 0.0476, 0.3508, 0.1154], ["H", "2i", 0.1501, 0.9195, 0.2589], ["H", "2i", 0.2437, 0.3619, 0.9906], ["H", "2i", 0.2668, 0.2485, 0.7712], ["H", "2i", 0.2706, 0.8416, 0.0544], ["H", "2i", 0.445, 0.6702, 0.8666], ["O", "2i", 0.1653, 0.1376, 0.0367], ["N", "2i", 0.1622, 0.4919, 0.6752], ["N", "2i", 0.3305, 0.5883, 0.2174], ["S", "2i", 0.4273, 0.2349, 0.4362]], "relaxed_in": "r²SCAN+rVV10", "starting_structure": "a measured one from the Crystallography Open Database"}, "values": {"electron_mass_mₑ": 1.3, "electron_masses_by_direction_mₑ": {"at 6° from [110]": 0.63, "at 4° from [1−10]": 1.4, "normal to the ab plane": "over 50"}, "electron_density_of_states_mass_mₑ": 2.3, "effective_density_of_conduction_states_at_300_K_per_cm3": 8.7e+19, "conduction_bottom_at": "zone-boundary point k = (0, 0.5, 0.5)", "distance_to_the_next_conduction_band_eV": 2.42, "hole_mass_mₑ": 3.7, "hole_masses_by_direction_mₑ": {"at 9° from the normal to the ab plane": 1.9, "at 9° from a": 4.0, "at 2° from the normal to the ac plane": 26}, "hole_density_of_states_mass_mₑ": 8.7, "effective_density_of_valence_states_at_300_K_per_cm3": 6.4e+20, "valence_top_at": "Γ", "distance_to_the_next_valence_band_eV": 0.13}, "ground_state": {"method": "r²SCAN+rVV10", "program": "dft", "energy_above_hull_meV_per_atom": 319, "magnetic_order": "none"}, "notes_on_the_results": {"notes": ["Electrons, whose edge lies at the zone-boundary point k = (0, 0.5, 0.5): 0.63 mₑ at 6° from [110], 1.40 at 4° from [1−10] and 190 normal to the ab plane, with a harmonic mean of 1.30. Their density-of-states mass, with all bands and valleys, is 2.29 mₑ. At the edge's own wavevector, the next band lies 2.52 eV higher. Among the states within 0.1 eV of the edge, that vertical distance falls to about 2.42 eV.", "HSE06 puts the valence top at zone-boundary point k = (0, 0, 0.5), so the holes' masses may differ from these.", "The gap of these bands, 0.42 eV, is well under HSE06's with spin–orbit coupling, 0.75, so their edges may be other states than the real ones, or have other shapes.", "The remaining notes are on the crystal's structure and ground state.", "Its volume ends 7% smaller than in the measured structure from which it began. The calculation leaves out thermal and zero-point expansion.", "In r²SCAN+rVV10, a gap as narrow as this crystal's is often half the real one, or less."], "on_the_method": {"known_error": "We have no test on crystals of molecules or on bands as narrow as its holes', whose masses depend strongly on the functional, and whose real carriers often hop as small polarons."}}, "run_times": {"this_property": ["r²SCAN+rVV10 single point with band energies, 6 runs (52 atoms, 48 k-points): from 20 s (bands at 1 k-point) to 68 s (bands at 301 k-points) on 16 vCPUs, summing to 4.2 min.", "BoltzTraP2, band interpolation and Boltzmann transport (52 atoms, 4 bands, 587 irreducible k-points): 5 s on 4 vCPUs (AMD EPYC).", "Together these used 67 vCPU-minutes."]}}